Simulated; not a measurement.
{"formula": "Sr2Pt4AuSi3", "space_group": "P-4m2", "property": "orbital make-up of the electronic states", "method": {"name": "r²SCAN, with Löwdin's projections of the states", "program": "our DFT code", "known_error": "In our tests on 61 crystals, our DFT code and VASP agreed within 0.05 eV on a centre and 1 point on a share nine times in ten, but another choice of orbitals often changes a share by 10 to 60% of itself, and typically moves a centre by 0.1 eV, or by 0.3 for an early metal's d and 0.7 for a metal's p."}, "notes": ["Our DFT code projects the states on free atoms' orbitals, made orthogonal by Löwdin's method, and our own script averages over energy, so counts and shares are approximate.", "A shell's centre is the mean energy of the middle 80% of its filled states, over all its element's atoms, and its marks are the means around their 10% and 90% points. Its count includes its share of the bonds, so a formally empty shell has one too.", "Energies are from the Fermi level, and states are counted down to −12 eV, or −17 for Si 3p. A shell may have gaps between its marks, so its centre is a mean and needn't be a level. Weight in a distant band can pull a mark far out, and the centre too.", "Densities of states are of both spins, and are converged to about 5%, except beside narrow peaks and in dips. Those at the Fermi level are averaged over about 0.1 eV, so beside a steep edge they take in its tail.", "The rest of the states lies in shells that aren't named, such as most elements' outer s, or in no orbital, as between the atoms. Most metals' empty p shells aren't projected on, so their neighbours' counts and shares take in part of that weight.", "The empty d shell of Sr is projected on for the shares, and not for the counts.", "The d shell of Sr is wide enough to take in part of the neighbours' states, so its weight at the Fermi level can be too high.", "These states are calculated without spin–orbit coupling, which would split Au 5d and Pt 5d."], "values": {"filled_shells": {"Pt 5d": {"electrons_per_atom": 9.1, "centre_eV": -3.81, "lower_mark_eV": -5.8, "upper_mark_eV": -1.8}, "Au 5d": {"electrons_per_atom": 9.7, "centre_eV": -4.65, "lower_mark_eV": -5.9, "upper_mark_eV": -2.1}, "Si 3p": {"electrons_per_atom": 3.0, "centre_eV": -3.9, "lower_mark_eV": -6.4, "upper_mark_eV": -0.5}}, "states_at_the_fermi_level_per_eV_per_atom": 0.45, "mean_states_per_eV_per_atom_in_ranges_from_the_fermi_level": {"−1.5 to 0 eV": 0.44, "−0.3 to 0 eV": 0.45, "0 to 0.3 eV": 0.46, "0 to 1.5 eV": 0.39}, "shares_at_the_fermi_level_percent": {"Si 3p": 35, "Pt 5d": 29, "Sr 4d": 17, "Au 5d": 3, "the rest": 16}, "states_at_the_fermi_level_per_eV_per_atom_of_its_element": {"Sr 4d": 0.38, "Pt 5d": 0.32, "Au 5d": 0.14, "Si 3p": 0.53}}, "structure": {"cell": {"a": 4.391, "c": 9.948}, "sites": [["Sr", "2g", 0, 0.5, 0.2543], ["Pt", "1a", 0, 0, 0], ["Pt", "1b", 0.5, 0.5, 0], ["Pt", "2g", 0, 0.5, 0.6495], ["Au", "1c", 0.5, 0.5, 0.5], ["Si", "1d", 0, 0, 0.5], ["Si", "2g", 0, 0.5, 0.8845]], "relaxed_in": "r²SCAN", "starting_structure": "a calculated one from the Alexandria database"}, "ground_state": {"method": "r²SCAN", "program": "our DFT code", "energy_above_hull_meV_per_atom": 94, "magnetic_order": "none"}, "notes_on_the_results": {"notes": ["Within 1.5 eV of the Fermi level the density of states, per eV and atom and averaged over about 0.1 eV, is highest (0.60) at the lower end of that range. Within 1.5 eV of the Fermi level it is lowest (0.32) at +0.75 eV."]}, "run_times": {"this_property": ["Our DFT code, r²SCAN single point with density of states, 2 runs (10 atoms, 256 k-points, 1,575-point k-mesh for the density of states): 41 to 42 s each on 16 vCPUs (Intel Xeon).", "Of these, the runs added for the analysis of the shells (methods run: r²SCAN) used 11 vCPU-minutes.", "Of these, the runs added for the analysis of the Fermi level (methods run: r²SCAN) used 11 vCPU-minutes.", "A calculation may also rest on runs that weren't added for it."]}}